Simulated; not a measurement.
{"formula": "LaNb2N4", "space_group": "Cmcm", "property": "electric field gradients and quadrupole couplings", "method": {"name": "r²SCAN", "program": "dft", "known_error": "In our tests on 74 crystals, 83 quadrupole couplings of various elements lay typically 10% from the measured ones, and within 25% four times in five, though small ones can be far off."}, "notes": ["The gradients are for atoms at rest. Vzz is the tensor's principal value of largest size. A coupling is the size of eQVzz/h, for the isotope's tabulated quadrupole moment Q (Stone, IAEA, INDC(NDS)-0833, 2021). A site's number counts its element's sites in the structure's order."], "caution": "Some of these results are doubtful; see the notes after them.", "structure": {"cell": {"a": 3.204, "b": 10.344, "c": 10.552}, "sites": [["La", "4c", 0, 0.1148, 0.25], ["Nb", "8f", 0, 0.3702, 0.064], ["N", "4a", 0, 0, 0], ["N", "4c", 0, 0.4262, 0.25], ["N", "8f", 0, 0.2653, 0.6059]], "relaxed_in": "r²SCAN", "starting_structure": "a calculated one from the Open Quantum Materials Database"}, "values": {"sites": {"La": {"Vzz_1e21_V_per_m2": -7.68, "asymmetry": 0.36, "isotope": "139La", "quadrupole_coupling_size_MHz": 38.3, "highest_NQR_line_MHz": 8.09}, "Nb": {"Vzz_1e21_V_per_m2": -9.4, "asymmetry": 0.02, "Vzz_axis": "towards a neighbouring N", "isotope": "93Nb", "quadrupole_coupling_size_MHz": 72.7, "highest_NQR_line_MHz": 12.1}, "N1": {"Vzz_1e21_V_per_m2": -1.11, "asymmetry": 0.85, "isotope": "14N", "quadrupole_coupling_size_MHz": 0.547, "highest_NQR_line_MHz": 0.526}, "N2": {"Vzz_1e21_V_per_m2": -2.71, "asymmetry": 0.67, "isotope": "14N", "quadrupole_coupling_size_MHz": 1.34, "highest_NQR_line_MHz": 1.23}, "N3": {"Vzz_1e21_V_per_m2": -1.82, "asymmetry": 0.23, "isotope": "14N", "quadrupole_coupling_size_MHz": 0.9, "highest_NQR_line_MHz": 0.726}}}, "ground_state": {"method": "r²SCAN", "program": "dft", "energy_above_hull_meV_per_atom": 0, "magnetic_order": "none"}, "notes_on_the_results": {"notes": ["Among the atoms of Nb, Vzz lies along 2 different directions.", "By Löwdin's projections, Nb's d orbitals hold 3.49 electrons, and dxy + dx²−y² − (dxz + dyz)/2 − dz² is +0.05, with z along the axis of Vzz. These counts move charge from anions to cations, so they compare only between sites with like neighbours, and to about 0.03 electron. A positive imbalance makes Vzz more positive, but uneven p orbitals, which aren't counted, often outweigh it.", "At La, N1, N2 and N3, a coarser mesh of k-points may change the gradient by up to a quarter, or by 0.04 × 10²¹ V/m² where it is small.", "Where the asymmetry is near 1, Vzz's sign and axis say little."]}, "run_times": {"this_property": ["r²SCAN single point with electric field gradients, 2 runs (14 atoms): 8 s (576 k-points) and 14 s (1,176 k-points) on 16 vCPUs (AMD EPYC).", "r²SCAN single point (14 atoms, 576 k-points): 12 s on 16 vCPUs (AMD EPYC).", "Together these used 9.1 vCPU-minutes."]}}